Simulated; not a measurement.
{"step": "CoH(tmeda)Cl* + H* → Co(tmeda)Cl* + H2*", "abbreviations": {"tmeda": "tetramethylethylenediamine, C6H16N2"}, "face": "CoAl(110)", "about": "Part of a network of reactions for the thermal atomic layer deposition of CoAl on itself. The slab was cut from the crystal at rev-vdW-DF2's lattice (a = 2.839 Å), and is 6.2 Å thick, with its lowest 50% of atoms held and Al and Co outermost. It's the face that NiAl and RhAl have lowest in rev-vdW-DF2, and its surface energy is 5% above that of CoAl's own lowest, (210), at the middle of the film's range of chemical potentials. In rev-vdW-DF2's tests of this slab with Cl, CO and an adatom, a finer k-mesh than the energies' moved an energy of adsorption by up to 0.02 eV (0.8%), a wider cell (where the site was the same) by 0.006 eV (0.3%), and more held layers by 0.04 eV (1.9%), where the percentages are of those energies' mean size. The clean slab has no moment in rev-vdW-DF2, but r²SCAN+rVV10 has a magnetic state that is 41 meV an atom lower, which isn't used.", "method": "Plane-wave PAW DFT in our DFT code. rev-vdW-DF2 made the structures and vibrations, from starts that learned potentials proposed, and r²SCAN+rVV10, optB88-vdW and RPBE are single points on those structures. optB88-vdW is close kin to rev-vdW-DF2, so their agreement shows little, and RPBE has no dispersion, so it binds large fragments too weakly. A star marks what is adsorbed. Each fragment is alone in its cell on a clean face, where a film that grows is crowded and rough. Energies are electronic, with no zero-point energy unless they say so. The slab is Al56Co56, with its lowest 56 atoms held, in a cell of 1.60 nm² by 25 Å, with a dipole correction. Its k-mesh is 2×2 shifted for structures and 2×2 shifted for energies, which are extrapolated from a Gaussian smearing of 0.2 eV. Each energy had a search for lower electronic states. rev-vdW-DF2's also tested for a magnet, and the other methods have spin only where it found one. Wavenumbers are with the slab held still, so by the reduced mass the stretch of a bond to one of its atoms is too low, by up to about half where that atom is much the lighter. Reactants and products are each at their lowest found, and apart, from runs that aren't among those timed here. For a metal complex that any cycle doses, a whole silane, H2, O2, O3 and N2O, that is only among the forms in which it lands from the gas. Atoms count as bonded within 1.22 times the sum of their covalent radii plus 0.1 Å, and hollows of different stacking aren't told apart.", "search": "The learned potential PET-MAD began 36 scans and 80 guesses with the bonds half made, and refined the lowest, which it also tried at 24 other places. Another learned potential climbed from 32 copies of the lowest tops. DFT tried 2 of the lowest paths, and a lower one may exist. Moves between sites and conformers are taken to be faster than the step. One calculator jumped between all these structures, which is the likely cause of any warning on its trajectory's energy.", "known_errors": ["Against 15 barriers of small molecules on Ru, Rh, Ir and NiAl, derived from measurements (three are those of functionals that match molecular beams, one of them RPBE), the mean absolute error was 0.41 eV (46% of the mean size) in rev-vdW-DF2, 0.50 (55%) in r²SCAN+rVV10, 0.35 (39%) in optB88-vdW and 0.16 (18%) in RPBE. On average rev-vdW-DF2 put the 7 from the gas 0.56 eV (77%) too low, the 5 splittings on the surface 0.29 eV (31%) too low and the 3 recombinations 0.28 eV (22%) too high. In rev-vdW-DF2, 29 differences between them of over 0.2 eV (0.87 on average) were 58% off, and 86% had the right sign. So rev-vdW-DF2 missed our pass mark (0.2 eV and 25%, with differences under 50% off and 85% right in sign). RPBE met it. Trends between faces are barely tested. No measured case had a halogen, a precursor or a large ligand, or was on Mo or a silicide.", "In all 26 whole reactions that were checked against tabulated enthalpies (of metal halides, carbonyls and RuO₄), all four methods put the way from the gaseous precursor to the film too far uphill, by a mean 1.6 to 1.9 eV a molecule (47% to 57% of the mean size). Their spread doesn't show this error, and how it's shared among the steps is unknown.", "A random 162 steps were searched again on PET-MAD alone, about three times as hard and from another seed. In rev-vdW-DF2 its top was over 0.1 eV lower (about 14% of a typical barrier) in 24, and that much higher in 11. Only 10 of the lower ones were converged saddles that lead to the products, and those were at most 0.5 eV lower.", "As a test of the program alone, VASP made r²SCAN+rVV10 single points on the same structures for 1099 steps of smaller fragments without spin. Its barriers differed from our DFT code's by a mean 0.004 eV (0.6% of their mean size), and by at most 0.03."], "outcome": "The top is a saddle that was converged on DFT's forces, with a negative curvature along its mode. DFT relaxations from its two sides gave the structures before and after it. Those could stop at 0.05 eV/Å, so either may be a shelf and no true minimum.", "top_above_the_reactants_eV": {"rev-vdW-DF2": 1.79, "r²SCAN+rVV10": 1.97, "optB88-vdW": 1.66, "RPBE": 1.68, "range": "0.31 eV, 17% of their mean size (0.31 eV without RPBE)"}, "reaction_energy_eV": {"rev-vdW-DF2": 1.43, "optB88-vdW": 1.3, "RPBE": 1.22, "signs": "agree"}, "rates": {"about": "By transition-state theory, at kT/h over the highest in free energy of the top and the two sides, with no tunnelling, diffusion or count of equivalent paths. Where two fragments meet, a constant is per site, and is to be multiplied by both coverages. The adsorbate's atoms vibrate harmonically on a rigid slab, with imaginary modes and those under 50 cm⁻¹ raised to that, which understates the entropy of what is loosely bound.", "°C": [200, 300, 400], "forward": {"rev-vdW-DF2_zero_point_change_to_the_top_eV": 0.01, "rev-vdW-DF2_prefactor_over_the_top_at_300_°C_per_s": "2.0e+13", "log10_rate_constant_per_s": {"rev-vdW-DF2": [-6.0, -2.5, -0.1], "r²SCAN+rVV10": [-7.9, -4.1, -1.4], "optB88-vdW": [-4.6, -1.4, 0.9], "RPBE": [-4.9, -1.6, 0.7], "range": [3.3, 2.7, 2.3], "range_without_RPBE": [3.3, 2.7, 2.3]}}, "backward": {"rev-vdW-DF2_zero_point_change_to_the_top_eV": 0.05, "rev-vdW-DF2_prefactor_over_the_top_at_300_°C_per_s": "4.6e+10", "log10_rate_constant_per_s": {"rev-vdW-DF2": [6.4, 7.1, 7.6], "r²SCAN+rVV10": [6.5, 7.1, 7.6], "optB88-vdW": [6.4, 7.1, 7.5], "RPBE": [5.3, 6.1, 6.8], "range": [1.2, 1.0, 0.8], "range_without_RPBE": [0.1, 0.0, 0.1]}}}, "in_rev-vdW-DF2": {"apart": {"CoH(tmeda)Cl*": "Co to 2 Al and 1 Co; Cl to 1 Al and 2 Co; H to 1 Co", "H*": "H to 2 Co", "Co(tmeda)Cl*": "Co to 2 Al and 1 Co; Cl to 1 Co", "H2*": "no bond to the slab"}, "along_the_path": {"before": {"eV_against_the_top_on_the_structures_mesh": -1.32, "parting_Co1–H27_Å": 1.62, "forming_H27–H28_Å": 1.87, "bonded": "Co to 2 Al and 1 Co; Cl to 1 Co; H to 1 Co (×2)"}, "top": {"eV_against_the_top_on_the_structures_mesh": 0.0, "parting_Co1–H27_Å": 2.72, "forming_H27–H28_Å": 0.77, "bonded": "Co to 2 Al and 1 Co; Cl to 1 Al and 1 Co"}, "after": {"eV_against_the_top_on_the_structures_mesh": -0.38, "parting_Co1–H27_Å": 5.26, "forming_H27–H28_Å": 0.75, "bonded": "Co to 2 Al and 1 Co; Cl to 1 Co"}}, "at_the_top": {"bonds_to_the_slab_Å": {"Co1–Co(s)": [2.42], "Co1–Al(s)": [2.46, 2.47], "Cl26–Co(s)": [2.32], "Cl26–Al(s)": [2.73]}, "own_bonds_Å": {"Co1–N6": 2.19, "C2–N6": 1.48, "N6–C7": 1.48, "N6–C11": 1.48, "C11–C14": 1.51, "Co1–N17": 2.21, "C14–N17": 1.49, "N17–C18": 1.48, "N17–C22": 1.48, "Co1–Cl26": 2.37}, "bader_charge_e": -0.58, "bader_charges_e": {"Co1": 0.01, "C2": 0.28, "N6": -0.94, "C7": 0.29, "C11": 0.31, "C14": 0.31, "N17": -0.94, "C18": 0.29, "C22": 0.29, "Cl26": -0.65}, "work_function_eV": {"clean": 5.01, "with_it": 3.63}, "d_band_centre_of_the_bonded_atoms_when_clean_eV": -0.72, "moment_of_the_cell_μB": 2.58, "largest_move_of_a_slab_atom_Å": 0.11, "wavenumbers_cm-1": "383i 46 52 65 76 96 99 132 139 160 168 188 203 212 223 229 241 253 269 291 310 324 325 372 378 417 438 444 458 481 495 579 759 784 917 934 983 984 994 1021 1049 1078 1081 1098 1141 1164 1186 1217 1220 1263 1269 1333 1366 1385 1388 1409 1416 1421 1423 1427 1430 1438 1439 1446 1449 1453 1454 2882 2888 2890 2893 2895 2900 2956 2975 2981 2986 2990 3001 3048 3058 3065 3070 3891", "structure_Å": "Co1 0.00 0.00 1.87; C2 -1.54 -2.19 3.38; H3 -2.08 -2.45 2.45; H4 -2.13 -2.54 4.24; H5 -0.57 -2.70 3.36; N6 -1.34 -0.73 3.45; C7 -2.69 -0.11 3.52; H8 -3.23 -0.32 2.58; H9 -2.62 0.97 3.64; H10 -3.26 -0.54 4.36; C11 -0.57 -0.40 4.67; H12 0.28 -1.11 4.73; H13 -1.19 -0.56 5.58; C14 -0.06 1.02 4.64; H15 0.45 1.27 5.59; H16 -0.91 1.72 4.55; N17 0.84 1.26 3.49; C18 2.20 0.76 3.80; H19 2.18 -0.29 4.09; H20 2.64 1.36 4.62; H21 2.84 0.85 2.90; C22 0.96 2.72 3.28; H23 1.32 3.21 4.21; H24 1.68 2.92 2.48; H25 0.00 3.15 3.00; Cl26 1.47 -1.84 2.04; H27 -1.68 2.13 2.07; H28 -2.01 2.72 2.43; Al(s) 0.85 1.33 -0.03; Al(s) -1.53 -0.37 -0.02; Co(s) 0.83 -1.17 -0.08; Al(s) 3.21 -2.02 -0.05"}}, "notes": ["Whatever has over nine atoms other than H is in a wider cell than the rest. Each energy is taken against its own cell's clean slab."], "doubts": ["Some of these results are doubtful; see the notes after them."], "notes_on_the_results": {"doubts": ["CoH(tmeda)Cl* has a moment, but r²SCAN+rVV10 would make the whole slab a magnet. So that method ran without spin, and its energy includes rev-vdW-DF2's change with spin, of -0.41 eV.", "CoH(tmeda)Cl* had the program's warning on its electronic state: unconfirmed state.", "Co(tmeda)Cl* has a moment, but r²SCAN+rVV10 would make the whole slab a magnet. So that method ran without spin, and its energy includes rev-vdW-DF2's change with spin, of -0.22 eV.", "The top has a moment, but r²SCAN+rVV10 would make the whole slab a magnet. So that method ran without spin, and its energy includes rev-vdW-DF2's change with spin, of -0.27 eV."]}, "run_times": ["a search for a fragment's poses with the learned potential PET-MAD (139 atoms): 920 s on 16 vCPUs (AMD EPYC).", "a search for a step's saddles with the learned potential PET-MAD (140 atoms): 3,580 s on 16 vCPUs (Intel Xeon).", "rev-vdW-DF2 search for a saddle and its ends in our DFT code, with the learned potential PET-MAD choosing the steps, 2 runs (140 atoms): 2,357 to 4,295 s each on 16 vCPUs (AMD EPYC, Intel Xeon).", "rev-vdW-DF2 relaxation of a slab in our DFT code (112 atoms): 90 s on 16 vCPUs (AMD EPYC).", "rev-vdW-DF2 single point on a slab in our DFT code, with a search for lower electronic states, 4 runs (112 to 140 atoms): 39 to 1,144 s each on 16 vCPUs (AMD EPYC, Intel Xeon).", "r²SCAN+rVV10 single point on a slab in our DFT code, with a search for lower electronic states, 2 runs (112 to 140 atoms): 216 to 229 s each on 16 vCPUs (AMD EPYC).", "optB88-vdW single point on a slab in our DFT code, with a search for lower electronic states, 2 runs (112 to 140 atoms): 59 to 1,132 s each on 16 vCPUs (AMD EPYC).", "RPBE single point on a slab in our DFT code, with a search for lower electronic states, 2 runs (112 to 140 atoms): 37 to 1,804 s each on 16 vCPUs (AMD EPYC, Intel Xeon).", "searches for saddles and their ends with a learned potential, and not DFT (140 atoms): 37 s on one shared H100.", "rev-vdW-DF2 force constants of an adsorbate by finite differences in our DFT code, 5 runs (140 atoms): 1,344 to 4,520 s each on 16 vCPUs (AMD EPYC, Intel Xeon)."]}